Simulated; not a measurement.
{"formula": "PtBe5", "space_group": "F-43m", "property": "Seebeck coefficient against doping and temperature", "of": {"carriers": "electrons"}, "method": {"name": "Boltzmann equation at a constant relaxation time, on r²SCAN's bands with spin–orbit coupling", "program": "The DFT code and BoltzTraP2 26.3.1", "known_error": "In our tests on six undoped semimetals at 300 K, it had the wrong sign in four, and missed the measured coefficients by 9 to 177 μV/K. In later tests with the DFT code on ScAs and WSi₂, whose bands overlap by over 1 eV, it had the right signs, and missed their small coefficients by up to 7 μV/K. In our tests on 18 doped crystals with gaps under 1 eV in r²SCAN, it missed 76 measured coefficients by 24 μV/K in the median, and nine in ten by under 100."}, "notes": ["BoltzTraP2 interpolated the bands from 403 k-points that symmetry leaves distinct, and misses further points near the edges by about 2 meV.", "In an intermetallic compound of a transition metal, HSE06 can make the gap far too wide.", "The undoped values hang on the gap, and the coefficient above all on the assumption that electrons and holes have the same relaxation time.", "Each mass is that of one parabolic band with as many electrons and the same conductivity or Seebeck coefficient. Those are of the electrons alone, and count the undoped crystal's own among them.", "While one sign of carrier conducts, the coefficient depends on how the relaxation time changes with energy, and not on its length. The second set of values has scattering in proportion to the density of states, which in doped crystals missed measurements by more, nearly always falling short, and sometimes had the wrong sign.", "Doping only moves the Fermi level in the static crystal's bands, which is crude at 10²¹ per cm³. Phonon drag and polarons are left out, and whether the crystal can be so doped or so heated isn't calculated.", "The remaining notes are on the crystal's structure and ground state.", "In an intermetallic compound, boride, carbide or silicide of a transition metal, the gap in r²SCAN can be too wide as well as too narrow."], "caution": "Some of these results are doubtful; see the notes after them.", "structure": {"cell": {"a": 5.961}, "sites": [["Pt", "4a", 0, 0, 0], ["Be", "4c", 0.25, 0.25, 0.25], ["Be", "16e", 0.6245, 0.6245, 0.6245]], "relaxed_in": "r²SCAN", "starting_structure": "a calculated one from the Materials Project"}, "values": {"net_doping_per_cm3": [1e+18, 1e+19, 1e+20, 1e+21], "seebeck_coefficient_microvolt_per_K": {"300 K": [46, -156, -184, -78], "600 K": [93, 75, -98, -132], "900 K": [79, 73, 14, -151]}, "seebeck_coefficient_with_scattering_by_density_of_states_microvolt_per_K": {"300 K": [96, -27, -53, -52], "600 K": [125, 121, 54, -83], "900 K": [110, 109, 95, -74]}, "conductivity_over_relaxation_time_1e18_per_ohm_m_s": {"300 K": [1.1, 1.2, 6.4, 39], "600 K": [7.9, 7.7, 7.9, 39], "900 K": [19, 19, 18, 41]}, "undoped_seebeck_coefficient_microvolt_per_K": {"300 K": 75, "600 K": 95, "900 K": 79}, "undoped_seebeck_coefficient_with_scattering_by_density_of_states_microvolt_per_K": {"300 K": 111, "600 K": 126, "900 K": 110}, "undoped_conductivity_over_relaxation_time_1e18_per_ohm_m_s": {"300 K": 1.1, "600 K": 7.9, "900 K": 19}, "undoped_carriers_of_each_sign_per_cm3": {"300 K": 4.8e+18, "600 K": 4.5e+19, "900 K": 1.3e+20}, "fermi_level_above_the_conduction_band_bottom_eV": {"300 K": [-0.05, -0.03, 0.04, 0.15], "600 K": [-0.07, -0.07, -0.02, 0.13], "900 K": [-0.09, -0.09, -0.06, 0.11]}, "conductivity_mass_in_electron_masses": {"300 K": [0.35, 0.36, 0.44, 0.72], "600 K": [0.58, 0.58, 0.6, 0.72], "900 K": [0.67, 0.67, 0.68, 0.73]}, "seebeck_mass_in_electron_masses": {"300 K": [1.5, 1.5, 1.8, 2.7], "600 K": [2.3, 2.3, 2.3, 2.6], "900 K": [2.4, 2.4, 2.5, 2.5]}, "highest_power_factor_over_relaxation_time_1e10_W_per_m_K2_s": {"300 K": 25, "600 K": 69, "900 K": 93}, "doping_at_that_power_factor_per_cm3": {"300 K": 4e+20, "600 K": 1e+21, "900 K": 1e+21}, "seebeck_coefficient_at_that_power_factor_microvolt_per_K": {"300 K": -120, "600 K": -132, "900 K": -151}, "gap_of_these_bands_eV": 0.08}, "ground_state": {"method": "r²SCAN", "program": "dft", "energy_above_hull_meV_per_atom": 0, "magnetic_order": "none"}, "notes_on_the_results": {"notes": ["The undoped crystal's own electrons and holes change the coefficient by 10 μV/K or more up to 10¹⁹ per cm³ at 300 K, up to 10²⁰ at 600 K and up to 10²¹ at 900 K, and the second set's often at heavier doping and lower temperature too. Those values, of which some even have their sign reversed, hang on the gap, and on giving electrons and holes the same relaxation time. HSE06 gives these bands a gap of 0.31 eV.", "The bands have a gap of 0.08 eV, against a gap of 0.12 eV without spin–orbit coupling. A narrow gap or an overlap can change much with the method, and these results with it.", "Within 0.3 eV of their bottom, the conduction bands have minima at W (6 valleys, in one spin–orbit branch) and at X (3 valleys, in one spin–orbit branch, 0.09 eV higher). Valleys with a barrier of under 15 meV between them count as one. Where the coupling parts the spins, a valley that is named for a point may lie beside it.", "The highest power factor is sought among the dopings of 10¹⁷ to 10²¹ per cm³ that give the coefficient the carriers' own sign, and leave the Fermi level within 0.5 eV of the gap. At 600 and 900 K it is still rising at one of those limits."]}, "run_times": {"this_property": ["r²SCAN+SOC single point with band energies (6 atoms, 7×7×7 k-mesh, bands at 35 k-points): 8 s on 4 vCPUs (AMD EPYC).", "r²SCAN+SOC single point with band energies, 3 runs (6 atoms, 7×7×7 k-mesh): from 5 s (bands at 120 k-points) to 6 s (bands at 165 k-points) on 16 vCPUs, summing to 17 s.", "BoltzTraP2, band interpolation and Boltzmann transport (6 atoms, 8 bands, 403 irreducible k-points): 26 s on 4 vCPUs (AMD EPYC).", "BoltzTraP2, band interpolation and search for valleys (6 atoms, 8 bands, 403 irreducible k-points): 31 s on 4 vCPUs (AMD EPYC).", "Together these used 8.9 vCPU-minutes."]}}